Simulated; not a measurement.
{"formula": "Tb3CuSnS7", "space_group": "P6_3", "property": "point defect", "of": {"defect": "N on S's site", "site": ["S", "2b", "1/3", "2/3", 0.815]}, "method": {"name": "r²SCAN supercell at one k-point, searched from several starting structures in PBEsol, corrected for its size, and set against HSE06's band edges", "program": "VASP 6.6.1, with our DFT code for the band edges and the permittivity, and pydefect 0.10.1 for the correction", "known_error": "Twenty-four acceptors' levels were 0.26 eV from measured ones on average, and mostly too deep, and localised holes were up to 0.8 eV too deep; formation energies were 0.5 eV off for Schottky and Frenkel pairs, nearly all in halides, and a like calculation of neutral oxygen vacancies was 0.8 eV off."}, "notes": ["Charges from +1 to −1 were calculated, in a supercell of 48 atoms whose images lie 9.8 Å apart. There, at one mean-value k-point, away from Γ, VASP relaxed twelve defect structures with PBEsol, and then, with r²SCAN, the best at each charge that the defect held. A relaxation stops, often at its first step in the second functional, once it is predicted to gain under 4 meV more in the first or 8 meV in the second, and that gain is counted. One that runs out of steps may have up to 50 meV left. The size correction (after Kumagai and Oba) uses a static permittivity of 14.5 to 15.6 by axis. Of three sites it is on the one that is lowest at a charge of −1, by 0.40 and 0.45 eV in PBEsol. Its other charges were started only there, and on another site its levels may differ.", "N₂ is taken as no richer than at 1000 K and 1 bar, and all else is at 0 K.", "The remaining notes are on the crystal's structure and ground state.", "Tb is calculated as trivalent, with its 4f electrons held in the core, so their moment and levels are left out. Its PAW file is pslibrary's, regenerated with an added f projector that was set by agreement with VASP.", "r²SCAN puts Cu's and Ag's filled d levels too high, so such a compound's gap is typically 0.6 to 1.1 eV too narrow, and can close.", "The ground state's values with spin–orbit coupling are our DFT code's without it, plus the changes that VASP finds in r²SCAN, since our DFT code can't add it with our PAW files that hold 4f electrons in the core."], "caution": "Some of these results are doubtful; see the notes after them.", "values": {"host_band_gap_eV": 2.56, "stable_charges": [0, -1], "further_charges_may_be_stable": true, "transition_levels": [{"charges": "0/-1", "above_valence_band_eV": 0.79, "below_conduction_band_eV": 1.77, "kind": "hole localised at the defect"}], "formation_energy_with_fermi_level_at_valence_band_top_eV": {"0": 2.93, "-1": 3.72}, "formation_energy_with_fermi_level_in_mid_gap_eV": 2.44, "growth_for_these_energies": {"favours_the_defect": "most", "chemical_potentials_from_elements_at_0_K_eV": {"N": -1.03, "S": -0.49}, "in_equilibrium_with": ["N₂ gas at 1000 K and 1 bar", "solid SnS₂ from the Materials Project", "solid Sn₂S₃ from the Materials Project"]}, "unpaired_electrons": {"0": 1, "-1": 0}, "capture_of_a_carrier": {"charge_before": 0, "captures": "electron", "zero_phonon_line_eV": 1.77, "relaxation_energy_eV": 0.44, "mean_phonon_energy_meV": 23, "huang_rhys_factor": 18.9, "classical_barrier_to_nonradiative_capture_eV": 1.02, "emission_peak_if_radiative_eV": 1.34, "emission_width_at_300_K_eV": 0.37}}, "structure": {"cell": {"a": 9.756, "c": 6.251}, "sites": [["Tb", "6c", 0.1522, 0.3601, 0], ["Cu", "2a", 0, 0, 0.1122], ["Sn", "2b", "1/3", "2/3", 0.4342], ["S", "2b", "1/3", "2/3", 0.815], ["S", "6c", 0.0829, 0.5615, 0.2555], ["S", "6c", 0.1152, 0.2604, 0.5802]], "relaxed_in": "r²SCAN", "starting_structure": "a calculated one from the Materials Project"}, "ground_state": {"method": "r²SCAN", "program": "our DFT code", "energy_above_hull_meV_per_atom": 1, "magnetic_order_without_4f_moments": "none"}, "notes_on_the_results": {"notes": ["Aligned by the mean electrostatic potential, HSE06's valence-band top lies 0.52 eV below r²SCAN's, and its conduction-band bottom 0.17 eV above r²SCAN's, whose gap is 1.88 eV with the supercell's settings. These values leave out spin–orbit coupling, which hardly changes the ground state's gap. The 4f electrons of Tb are held in the core, so any band edge, level or trapping that they would bring is left out. Unless it is said below, a deep level stays put while those edges move, so its depth changes by that edge's shift.", "At the level (0/−1) the hole is localised on a single Cu (one with 3 S neighbours). Its energy is taken from the orbital that it empties, in the distorted cell with that orbital filled, since r²SCAN would spread it out, and moves with the valence-band top from r²SCAN to HSE06. It isn't known whether the defect can turn positive, since no starting structure put a second hole into the first one's distortion.", "At a charge of −1, it has 1 Sn at 2.05 Å and 3 Tb at 2.42 to 2.51 Å, where S had 1 Sn at 2.38 Å and 3 Tb at 2.85 Å. At a charge of 0 the defect has the localised hole. 57% of its orbital is on one Cu, with 28% in all on three S nearby. The Cu's 3 bonds to S, of 2.23 Å, shorten by between 0.00 and 0.05 Å.", "These energies put the crystal 1 meV per atom above its competing phases of other formulas, which is within the functional's error, so it is taken as level with them, which narrows the chemical potentials' range or fixes them.", "At a charge of 0 the defect can capture an electron from the conduction-band bottom, which frees 1.77 eV. The atoms then move, by 3.6 amu^½ Å in mass-weighted distance, and give 0.44 eV to phonons, so the emission peaks at 1.34 eV. Of that relaxation, 0.18 eV is the correction for the cell's size, mostly for the ions' polarisation beyond it. The motion and its forces are only those within the cell. By the forces that set off that motion, the phonons' mean energy is 23 meV, and so the Huang–Rhys factor is 19. That makes the band 0.24 eV wide at half its height in the cold, and 0.37 eV at 300 K. The two states' parabolas cross 1.0 eV up, which is the classical barrier to capture without light. Any error in HSE06's gap passes into these energies. Stiff modes rule the phonons' mean energy, so the Huang–Rhys factor is a lower bound. The electron is taken from its band's edge, though by this method it first traps itself in this crystal, by perhaps 0.28 eV, which would lower the zero-phonon line by as much. In our tests in GaN, this method's emission peaks were 0.15 to 0.9 eV too low.", "Only the nearest neighbours are listed, so longer bonds may be left out. HSE06 often makes so wide a gap too narrow, by a few tenths of an eV or, in the widest, by over 2 eV, so levels may lie further from one edge or both than is given, and one just inside the true gap may be missed. The edges' error also passes into the formation energies of charged states, and of those with a shallow or localised carrier."]}, "run_times": {"this_property": ["Our DFT code, r²SCAN single point (24 atoms, 36 k-points): 23 s on 4 vCPUs (AMD EPYC).", "Our DFT code, HSE06 single point with band energies (24 atoms, 36 k-points, bands at 1 k-point): 4.8 min on 16 vCPUs (AMD EPYC).", "Our DFT code, r²SCAN single point with band energies (24 atoms, 45 k-points, bands at 4 k-points): 35 s on 4 vCPUs (AMD EPYC).", "Our DFT code, r²SCAN DFPT Γ-point phonons, permittivity and Born charges with their ground state (24 atoms, 45 k-points, 288-point k-mesh for the field's response in a reduced basis): 32 min on 16 vCPUs (AMD EPYC).", "pydefect, finite-size charge corrections, 18 runs: 2 to 3 s each on 4 vCPUs (Intel Xeon), summing to 38 s.", "Its runs, timed or not, include those on the perfect crystal, and any on an element, but not those behind its hull of competing phases."]}}